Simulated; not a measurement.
{"material": "amorphous Ta₀.₈Mg₀.₂O₂.₂ on GaN", "family": "amorphous insulators on GaN and silicon carbide", "design": {"channel": "GaN", "host": "Ta", "guest": "Mg", "share": 0.2, "nitrogen": 0}, "what": "band alignment of amorphous Ta₀.₈Mg₀.₂O₂.₂ on GaN(0001)", "method": "The line-up is the mean of 10 stacks in r²SCAN, and the insulator's edges are the median of 6 vibrating cells in dielectric-dependent PBE0. All were quenched with the learned potential PET-MAD. The channel's edges are HSE06's, with spin–orbit coupling. The code is our DFT code, but for the channel's lattice and spin–orbit shift and the permittivity, which are VASP's. The interfaces are abrupt, with no interlayer. A stack has a gap if r²SCAN gives it over 0.3 eV at its one k-point. The others are averaged in, and the barriers are unsound if they are the majority. The optical permittivity is from r²SCAN in VASP.", "check_against_measurements": {"summary": "Barriers for holes were compared with 18 photoemission values from three groups, mostly of simple oxides on GaN. A change of insulator within one group's values was 0.63 eV off, against 1.03 eV for predicting no change, but among the metal oxides alone it was hardly better than predicting no change. Barriers for electrons failed the same check (1.6 eV off, no better than no change), and oxynitrides, the interface's own dipole and the other properties are unchecked.", "properties": {"barrier for holes": {"bar": "missed, with an error in a change of 0.63 eV, where 0.5 was allowed and predicting no change gives 1.03", "least_change_taken_as_resolved": "0.65 eV"}}, "failed": {"barrier for electrons": "an error in a change of 1.63 eV, against a bar of 0.50 and 1.60 for predicting no change"}}, "known_limit": "Against 12 measured cases on GaN and SiC, ten of this method's conduction edges were within about 0.8 eV, as often high as low. MgO's was about 3 eV too low, and that of an oxide of Al and Ti 1.5 eV too high. So a change in the barrier for electrons between insulators was no better than predicting none.", "caveats": ["By our own rule, a cell is partly crystallised if its cations' strongest Bragg peak is over half a perfect crystal's. Glassy ones have 0.15 to 0.4 of it, and some lie between.", "The hybrid's gaps of these glasses can miss those of real films by about 2 eV either way. Silica's is 9.9 eV against a measured 8.9 (Afanas'ev and Stesmans, 2000), and MgO's barriers on GaN are 2.3 eV for holes and 0.1 for electrons, against a measured 1.2 and 2.8 (Supardan and colleagues, 2019)."], "against_photoemission": "This very pair wasn't compared. In the check's Ta₂O₅ on GaN, the insulator's conduction edge over the channel's valence edge is 0.78 eV above one group's measured value, and the barrier for holes is 0.44 eV above one group's measured value. This design may miss by another amount.", "percent_of_stacks_with_a_gap": 100.0, "channel_gap_ev": 3.154, "values": {"electron_barrier_ev": 1.509, "hole_barrier_ev": 1.247, "insulator_gap_ev": 5.91, "density_g_cm3": 6.544, "optical_permittivity": 3.766}, "standard_errors_of_sampling": {"electron_barrier_ev": 0.143, "hole_barrier_ev": 0.16, "insulator_gap_ev": 0.104, "density_g_cm3": 0.15, "optical_permittivity": 0.08}, "partly_crystallised_but_counted_with_the_rest": {"stacks": "0 of 10", "cells_of_the_glass": "0 of 6"}, "definitions": "The barrier for holes is the channel's valence edge less the insulator's, and that for electrons is the insulator's conduction edge less the channel's. By our own rule, the glass's valence edge passes over one filled level for every 20 anions, which in oxides usually puts it 0.2 to 0.7 eV under the highest, and with nitrogen can put it further. Its conduction edge passes over up to as many empty levels that are spread over fewer than ten atoms.", "run_times": ["r²SCAN and HSE06 on the channel's crystal in our DFT code (4 atoms): 11 s on 16 vCPUs (Intel Xeon).", "melt, quench and vibrations of the glass with PET-MAD, 6 runs (96 atoms): 1,979 to 2,067 s each on 4 vCPUs (AMD EPYC).", "r²SCAN relaxation of the glass in our DFT code, 6 runs (96 atoms): 147 to 316 s each on 16 vCPUs (AMD EPYC).", "levels of the glass in our DFT code, once with HSE06 and twice with dielectric-dependent PBE0, 6 runs (96 atoms): 260 to 437 s each on 16 vCPUs (AMD EPYC, Intel Xeon).", "melt and quench of the insulator on the channel with PET-MAD, 10 runs (289 atoms): 551 to 1,463 s each on 16 vCPUs (AMD EPYC, Intel Xeon).", "r²SCAN relaxation of the stack in our DFT code, 10 runs (379 atoms): 407 to 1,831 s each on 16 vCPUs (Intel Xeon)."]}